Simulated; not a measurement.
{"formula": "YCu4Al8Si", "space_group": "I4/mmm", "property": "optical response and colour of a metal", "method": {"name": "r²SCAN", "program": "dft", "known_error": "In our tests on 21 metals, its reflectance near 633 nm missed the measured one by 4 percentage points in the median, but by 19 to 28 in copper, TiN and AuAl₂, and in an earlier test by 38 in VN."}, "notes": ["The spectrum is that of independent particles, without local fields or spin–orbit coupling. The free electrons' damping isn't calculated, but taken as 0.1 eV. The transitions between bands are smeared by 0.1 eV, and their lifetimes, which would smooth peaks and dips, are left out.", "A reflectance is a flat surface's at normal incidence, and the colour is that of its mirror reflection in daylight. They and ε are means over polarisations. The film is free-standing and has that mean ε, and the sunlight is AM1.5G. The sphere is far smaller than the wavelength, and a value for a range is a mean over photon energy. The dip is the lowest clear local minimum from 390 to 750 nm, and its place is only rough.", "r²SCAN puts the filled d bands of Cu too high, so any transitions from them begin too low, in a true metal by some tenths of an eV.", "The lowest plasmon is taken as the first energy at which ε₁ rises through zero with an ε₂ under 2, or under 5 if that zero is sharp. The strongest peak of energy loss can lie far higher. Over 8 eV ε₁ often grazes zero, so the plasmon can be many eV wide, and another zero could have counted. Its energy hasn't been tested against measurement."], "structure": {"cell": {"a": 5.76, "c": 27.355}, "sites": [["Y", "4d", 0, 0.5, 0.25], ["Cu", "2a", 0, 0, 0], ["Cu", "2b", 0, 0, 0.5], ["Cu", "4e", 0, 0, 0.207], ["Cu", "8g", 0, 0.5, 0.1044], ["Al", "16m", 0.2459, 0.2459, 0.1551], ["Al", "16m", 0.2498, 0.2498, 0.4478], ["Si", "4e", 0, 0, 0.2892]], "relaxed_in": "r²SCAN", "starting_structure": "a guess, made by putting other elements into another crystal's structure, and relaxing or resizing it with learned potentials"}, "values": {"unscreened_plasma_energy_of_free_electrons_eV": 4.64, "least_unscreened_plasma_energy_over_polarisations_eV": 3.32, "polarisation_of_plasmon_and_onset": "across c", "lowest_plasmon_eV": 15.89, "interband_onset_eV": null, "reflectance_percent": {"450 nm": 57, "550 nm": 48, "633 nm": 47, "650 nm": 47}, "permittivity_at_633_nm": {"ε1": 4.2, "ε2": 17}, "dip_in_reflectance": {"wavelength_nm": 600, "reflectance_percent": 46}, "interband_ε2": {"0.5 eV": 71, "0.75 eV": 45, "1 eV": 32, "1.25 eV": 19, "1.5 eV": 15, "2 eV": 16, "3 eV": 27, "5 eV": 5.8}, "colour_CIELAB": {"L*": 75, "a*": 1, "b*": -8, "C*": 8}, "sunlight_absorbed_by_an_opaque_piece_percent": 39, "daylight_through_a_10_nm_film_percent": 23, "width_of_hyperbolic_range_eV": 0.0, "absorption_of_a_small_sphere_in_water_um2_per_um3": {"400 to 700 nm": 10, "700 to 1350 nm": 6.8}, "mean_interband_ε2_from_800_to_2500_nm": 33}, "ground_state": {"method": "r²SCAN", "program": "dft", "energy_above_hull_meV_per_atom": 0, "magnetic_order": "none"}, "notes_on_the_results": {"notes": ["The free electrons' plasma energy is 4.64 eV (5.2 across c and 3.3 along c). The plasmon is given for light polarised across c, where the crystal conducts best. That polarisation's ε₁ first rises through zero at 1.69 eV, but with an ε₂ of 15 that is too damped to count as a plasmon. The lowest zero that is sharp, or has little loss, is the plasmon at 15.89 eV.", "Up to 8 eV, the mean ε₂ of the transitions between bands has a local peak of 28 at 2.9 eV. For light polarised across c, the ε₂ of the transitions between bands is already over 1 at 0.3 eV, the lowest energy that is looked at, so no onset is given. A clear window, in which it stays under 1 just above the plasmon, is looked for only where the plasmon lies under 5 eV.", "At 633 nm, depending on the polarisation, it reflects 46% across c and 49% along c, a contrast of 4 points by the unrounded values.", "Between 0.5 and 5 eV, a small sphere of it in water absorbs with its most prominent peak at 1.64 eV, where its cross-section for each volume is 11 μm² per μm³ and ε is −1.1 + 15i for the polarisation that absorbs most. By 5 eV that cross-section has risen further, to 74. The sphere's plasmon needs ε₁ near −3.5 and a small ε₂.", "From 2.84 eV to 2.92 eV, ε₁ is negative for one polarisation and positive for another. But to count as hyperbolic it has to be larger in size than ε₂ in both, and no such range is 0.05 eV wide. Within that stretch it comes nearest at 2.88 eV, where ε is −1.2 + 26i across c and 1.8 + 31i along c."]}, "run_times": {"this_property": ["r²SCAN single point with independent-particle optics (28 atoms, 128 k-points, 64-point k-mesh for the optics, 262 bands, k·p interpolation between the k-points): 57 s on 16 vCPUs (AMD EPYC)."]}}